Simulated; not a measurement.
{"formula": "Ba2Au6GaBi", "space_group": "C2/m", "property": "optical response and colour of a metal", "method": {"name": "r²SCAN", "program": "dft", "known_error": "In our tests on 21 metals, its reflectance near 633 nm missed the measured one by 4 percentage points in the median, but by 19 to 28 in copper, TiN and AuAl₂, and in an earlier test by 38 in VN."}, "notes": ["The spectrum is that of independent particles, without local fields or spin–orbit coupling. The free electrons' damping isn't calculated, but taken as 0.1 eV. The transitions between bands are smeared by 0.1 eV, and their lifetimes, which would smooth peaks and dips, are left out.", "A reflectance is a flat surface's at normal incidence, and the colour is that of its mirror reflection in daylight. They and ε are means over polarisations. The film is free-standing and has that mean ε, and the sunlight is AM1.5G. The sphere is far smaller than the wavelength, and a value for a range is a mean over photon energy.", "r²SCAN puts the filled d bands of Au too high, so any transitions from them begin too low, in a true metal by some tenths of an eV.", "The lowest plasmon is taken as the first energy at which ε₁ rises through zero with an ε₂ under 2, or under 5 if that zero is sharp. The strongest peak of energy loss can lie far higher. Over 8 eV ε₁ often grazes zero, so the plasmon can be many eV wide, and another zero could have counted. Its energy hasn't been tested against measurement."], "structure": {"cell": {"a": 13.164, "b": 5.758, "c": 9.323, "beta": 131.52}, "sites": [["Ba", "4i", 0.2415, 0, 0.7025], ["Au", "4i", 0.2451, 0, 0.0955], ["Au", "8j", 0.0112, 0.2535, 0.7868], ["Ga", "2a", 0, 0, 0], ["Bi", "2d", 0, 0.5, 0.5]], "relaxed_in": "r²SCAN", "starting_structure": "a calculated one from the Alexandria database"}, "values": {"unscreened_plasma_energy_of_free_electrons_eV": 3.63, "least_unscreened_plasma_energy_over_polarisations_eV": 2.3, "polarisation_of_plasmon_and_onset": "in the direction in which the crystal conducts best", "lowest_plasmon_eV": 9.27, "interband_onset_eV": null, "reflectance_percent": {"450 nm": 54, "550 nm": 57, "633 nm": 60, "650 nm": 61}, "permittivity_at_633_nm": {"ε1": -6.9, "ε2": 14}, "interband_ε2": {"0.5 eV": 72, "0.75 eV": 50, "1 eV": 33, "1.25 eV": 28, "1.5 eV": 24, "2 eV": 14, "3 eV": 7.5, "5 eV": 5.0}, "plasmonic_quality_−ε1/ε2_at_633_nm": 0.49, "colour_CIELAB": {"L*": 80, "a*": 1, "b*": 3, "C*": 3}, "sunlight_absorbed_by_an_opaque_piece_percent": 38, "daylight_through_a_10_nm_film_percent": 33, "width_of_hyperbolic_range_eV": 0.0, "absorption_of_a_small_sphere_in_water_um2_per_um3": {"400 to 700 nm": 24, "700 to 1350 nm": 5.0}, "mean_interband_ε2_from_800_to_2500_nm": 39}, "ground_state": {"method": "r²SCAN", "program": "dft", "energy_above_hull_meV_per_atom": 121, "magnetic_order": "none"}, "notes_on_the_results": {"notes": ["The free electrons' plasma energy is 3.63 eV (4.7 at 5° from c, 3.5 along b and 2.3 nearly perpendicular to the bc plane). The plasmon is given for light polarised in the direction in which the crystal conducts best. That polarisation's ε₁ first rises through zero at 6.95 eV, but with an ε₂ of 3.1 that is too damped to count as a plasmon. With such a loss a zero counts only if its width is under a fifth of its energy, and this one's width is more than that energy. The lowest zero that is sharp, or has little loss, is the plasmon at 9.27 eV.", "For light polarised in the direction in which the crystal conducts best, the ε₂ of the transitions between bands is already over 1 at 0.3 eV, the lowest energy that is looked at, so no onset is given. A clear window, in which it stays under 1 just above the plasmon, is looked for only where the plasmon lies under 5 eV.", "At 633 nm, by axis, ε is −14 + 14i at 20° from c, −6.1 + 12i along b and −1.1 + 17i at 21° from a. Depending on the polarisation, the reflectance runs from 53 to 70%, a contrast of 17 points.", "The absorption of a small sphere of it in water has no strong, clear peak between 0.5 and 5 eV, but rises to 74 μm² per μm³ by 5 eV. The sphere's plasmon needs ε₁ near −3.5 and a small ε₂.", "From 3.80 eV to 5.07 eV, ε₁ is negative for one polarisation and positive for another, and that is the widest of several such stretches. But to count as hyperbolic it has to be larger in size than ε₂ in both, and no such range is 0.05 eV wide. Within that stretch it comes nearest at 4.00 eV, where ε is −0.81 + 4.1i at 25° from c and 0.40 + 5.9i at 16° from a."]}, "run_times": {"this_property": ["r²SCAN single point with independent-particle optics (10 atoms, 256 k-points, 128-point k-mesh for the optics, 165 bands, k·p interpolation between the k-points): 69 s on 16 vCPUs (AMD EPYC)."]}}